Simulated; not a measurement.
{"formula": "C5H5NO2", "space_group": "P2_12_12_1", "property": "spin–orbit splittings at the band edges", "method": {"name": "r²SCAN with spin–orbit coupling", "program": "dft", "known_error": "In our tests on 11 semiconductors with no atom heavier than tellurium, r²SCAN's split-off energies were typically 5% under the measured ones (in Carrier and Wei, arXiv:cond-mat/0403409), while its gaps are usually too narrow, and its spin splittings have had only one test against measurement (Sakano et al., arXiv:1205.3005)."}, "notes": ["The bands, and so the gap, were made self-consistent with spin–orbit coupling, with no atom moved.", "Coordinates of k are in the reciprocal axes of the conventional cell.", "The remaining notes are on the crystal's structure and ground state.", "In a crystal of molecules, the gap in r²SCAN+rVV10 was typically 35 to 45% narrower than by G₀W₀ in our tests."], "caution": "The crystal's structure or ground state is in some doubt; see the notes after the results.", "values": {"r²SCAN_gap_without_the_coupling_eV": 3.91, "r²SCAN_gap_with_the_coupling_eV": 3.91, "valence_top_at": "near k = (0.44, 0.38, 0)", "conduction_bottom_at": "zone-boundary point k = (0.5, 0, 0)", "valence_spin_splitting_meV": 0, "conduction_spin_splitting_meV": 0}, "structure": {"cell": {"a": 5.19, "b": 8.544, "c": 11.049}, "sites": [["C", "4a", 0.0577, 0.182, 0.0975], ["C", "4a", 0.0901, 0.0498, 0.0306], ["C", "4a", 0.1573, 0.6907, 0.3239], ["C", "4a", 0.175, 0.4353, 0.815], ["C", "4a", 0.2145, 0.5705, 0.885], ["H", "4a", 0.0088, 0.4303, 0.756], ["H", "4a", 0.0383, 0.3299, 0.511], ["H", "4a", 0.1927, 0.2781, 0.0918], ["H", "4a", 0.1546, 0.1839, 0.7067], ["H", "4a", 0.2482, 0.0333, 0.968], ["O", "4a", 0.0707, 0.6915, 0.8826], ["O", "4a", 0.1897, 0.8226, 0.2628], ["N", "4a", 0.0784, 0.4296, 0.4621]], "relaxed_in": "r²SCAN+rVV10", "starting_structure": "a measured one from the Crystallography Open Database"}, "ground_state": {"method": "r²SCAN+rVV10", "program": "dft", "energy_above_hull_meV_per_atom": 174, "magnetic_order": "none"}, "notes_on_the_results": {"notes": ["Without the coupling, neither edge is a threefold level that lies clear of the other bands, so no split-off energy is given.", "Spins at the valence edge: the band's two branches lie within 1 meV of each other. The edge lies 0.119 Å⁻¹ from the zone-boundary point k = (0.5, 0.5, 0), where time reversal makes them meet, and 7.1 meV higher than the band there. That is more than the splitting, so the edge has been moved by something else, and no linear coefficient describes it.", "Spins at the conduction edge: the band's two branches lie within 1 meV of each other. At the zone-boundary point k = (0.5, 0, 0) the level is fourfold, or nearly, so no one linear coefficient describes it.", "The remaining notes are on the crystal's structure and ground state.", "Its volume ends 6% smaller than in the measured structure from which it began. The calculation leaves out thermal and zero-point expansion.", "Learned potentials relaxed some other structures of this formula and put them higher, and DFT didn't calculate them, so one may still be lower."]}, "run_times": {"this_property": ["r²SCAN single point (52 atoms, 24 k-points): 62 s on 4 vCPUs (Intel Xeon).", "r²SCAN single point (52 atoms, 90 k-points): 8 s on 16 vCPUs (AMD EPYC).", "r²SCAN single point with band energies, 3 runs (52 atoms, 24 k-points): from 15 s (bands at 11 k-points) to 29 s (bands at 60 k-points) on 16 vCPUs (Intel Xeon), summing to 60 s.", "r²SCAN+SOC single point with band energies (52 atoms, 24 k-points, with a search for the band edges over many further k-points): 2.2 min on 16 vCPUs (Intel Xeon).", "Together these used 58 vCPU-minutes."]}}